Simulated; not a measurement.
{"formula": "LaAlTeO6", "space_group": "P-31c", "property": "Seebeck coefficient against doping and temperature", "of": {"carriers": "holes"}, "method": {"name": "Boltzmann equation at a constant relaxation time, on HSE06's bands with spin–orbit coupling", "program": "The DFT code and BoltzTraP2 26.3.1", "known_error": "In our only tests with gaps over 1 eV in r²SCAN, on three oxides and TiCoSb, whose gaps reach 2.2 eV, it fell short of all 14 measured coefficients, typically by a third. Our tests had bands that were fitted to HSE06's levels at fewer k-points. Our checks add no k-points between the lines that a note describes, so a value can occasionally be off by several times what they show, above all where many bands cross near an edge, as in a supercell."}, "notes": ["Each mass is that of one parabolic band with as many holes and the same conductivity or Seebeck coefficient.", "The values without an axis are for grains of all orientations side by side.", "While one sign of carrier conducts, the coefficient depends on how the relaxation time changes with energy, and not on its length. The second set of values has scattering in proportion to the density of states, which in doped crystals missed measurements by more, nearly always falling short, and sometimes had the wrong sign.", "Doping only moves the Fermi level in the static crystal's bands, which is crude at 10²¹ per cm³. Phonon drag and polarons are left out, and whether the crystal can be so doped or so heated isn't calculated.", "The remaining notes are on the crystal's structure and ground state.", "The gap in r²SCAN is typically 20 to 30% too narrow, by our tests."], "caution": "Some of these results are doubtful; see the notes after them.", "structure": {"cell": {"a": 5.069, "c": 10.484}, "sites": [["La", "2b", 0, 0, 0], ["Al", "2c", "1/3", "2/3", 0.25], ["Te", "2d", "2/3", "1/3", 0.25], ["O", "12i", 0.0018, 0.3771, 0.1478]], "relaxed_in": "r²SCAN", "starting_structure": "a calculated one from the Alexandria database"}, "values": {"net_doping_per_cm3": [1e+18, 1e+19, 1e+20, 1e+21], "seebeck_coefficient_microvolt_per_K": {"300 K": [764, 566, 367, 170], "600 K": [828, 630, 432, 235], "900 K": [869, 671, 473, 275]}, "seebeck_coefficient_with_scattering_by_density_of_states_microvolt_per_K": {"300 K": [744, 545, 347, 147], "600 K": [798, 600, 401, 203], "900 K": [838, 640, 442, 244]}, "seebeck_coefficient_by_axis_microvolt_per_K": {"a": {"300 K": [759, 560, 362, 163], "600 K": [817, 619, 420, 223], "900 K": [861, 662, 464, 267]}, "c": {"300 K": [776, 578, 380, 185], "600 K": [849, 650, 452, 256], "900 K": [null, null, null, null]}}, "conductivity_over_relaxation_time_1e18_per_ohm_m_s": {"300 K": [0.0075, 0.075, 0.75, 7.1], "600 K": [0.0054, 0.054, 0.54, 5.1], "900 K": [0.0041, 0.041, 0.41, 3.9]}, "conductivity_over_relaxation_time_by_axis_1e18_per_ohm_m_s": {"a": {"300 K": [0.0078, 0.078, 0.77, 7.2], "600 K": [0.0052, 0.052, 0.52, 4.8], "900 K": [0.0037, 0.037, 0.37, 3.5]}, "c": {"300 K": [0.0071, 0.071, 0.71, 6.8], "600 K": [0.0059, 0.059, 0.59, 5.7], "900 K": [null, null, null, null]}}, "fermi_level_below_the_valence_band_top_eV": {"300 K": [-0.18, -0.12, -0.06, 0.01], "600 K": [-0.41, -0.29, -0.17, -0.04], "900 K": [-0.65, -0.47, -0.3, -0.11]}, "conductivity_mass_in_electron_masses": {"300 K": [3.7, 3.7, 3.8, 4.0], "600 K": [5.2, 5.2, 5.2, 5.5], "900 K": [6.9, 6.9, 6.9, 7.2]}, "seebeck_mass_in_electron_masses": {"300 K": [8.1, 8.1, 8.1, 7.4], "600 K": [6.7, 6.7, 6.7, 6.5], "900 K": [6.1, 6.1, 6.1, 6.0]}, "highest_power_factor_over_relaxation_time_1e10_W_per_m_K2_s": {"300 K": 21, "600 K": 28, "900 K": 30}, "doping_at_that_power_factor_per_cm3": {"300 K": 9e+20, "600 K": 1e+21, "900 K": 1e+21}, "seebeck_coefficient_at_that_power_factor_microvolt_per_K": {"300 K": 180, "600 K": 235, "900 K": 275}, "gap_of_these_bands_eV": 5.63}, "ground_state": {"method": "r²SCAN", "program": "dft", "energy_above_hull_meV_per_atom": 0, "magnetic_order": "none"}, "notes_on_the_results": {"notes": ["HSE06's levels were calculated at every k-point. A rough fit to them, from r²SCAN's bands, served only to choose the first of those k-points.", "The bands have a gap of 5.63 eV, against a gap of 4.52 eV in r²SCAN with spin–orbit coupling. HSE06 places f bands only roughly, so these results would be unreliable if the narrow f bands of La lay near a band edge, which this calculation doesn't tell.", "Within 0.3 eV of their top, the valence bands have maxima at a point near k = (0.21, 0.07, 0.08) (one valley), at a point near k = (0.38, −0.19, 0.33) (6 valleys, 0.14 eV lower), at a point near k = (0.12, 0.12, 0.06) (6 valleys, 0.20 eV lower), at L (3 valleys, 0.24 eV lower) and further off at other points. Here k is in the reciprocal axes of the conventional cell. Valleys with a barrier of under 15 meV between them count as one. Where two bands cross, the interpolation can make the crossing look like a valley.", "The sums count the calculated bands' states within 1.2 eV of the band edges, with BoltzTraP2's limit on the Fermi function's argument (fd._FD_XMAX) set to 60. For the second set, our script finds the mean squared velocity at each energy in bins of 0.005 meV, on up to eight randomly shifted k-meshes.", "BoltzTraP2 interpolated the bands from 257 k-points that symmetry leaves distinct, and misses further points near the edges by about 2 meV. The crystal's lattice planes lie up to 10.5 Å apart, so each k-point near a band edge was put on a line of 16 across the zone, at right angles to those planes. As a check, the sums were repeated with lines of half as many, and with a Fourier series that is smoother from one line to the next, each time with other random shifts. That changes the given tables of Seebeck coefficients and conductivities by 5% or less, with a coefficient's size taken as at least 86 μV/K and at most 500. Any that it changes by over 5%, or doesn't give, is null, as is an axis's coefficient wherever its conductivity is. So is any mass or power factor that rests on one, or itself changes by over 10%, or whose best doping isn't settled.", "The highest power factor is sought among the dopings of 10¹⁷ to 10²¹ per cm³ that give the coefficient the carriers' own sign, and leave the Fermi level within 0.5 eV of the gap. At 600 and 900 K it is still rising at one of those limits."]}, "run_times": {"this_property": ["r²SCAN+SOC single point with band energies, 4 runs (18 atoms, 48 k-points): from 5 s (bands at 8 k-points) to 37 s (bands at 89 k-points) on 16 vCPUs (AMD EPYC), summing to 70 s.", "Gaussian-process model of a hybrid's correction to the bands, 3 runs: 1 to 2 s each on 4 vCPUs (AMD EPYC), summing to 4 s.", "HSE06+SOC single point with band energies, 3 runs (18 atoms, 32 k-points, light settings): from 1.9 min (bands at 9 k-points) to 2.5 min (bands at 12 k-points) on 16 vCPUs (AMD EPYC), summing to 6.7 min.", "HSE06+SOC single point with band energies, 6 runs (18 atoms, 32 k-points, light settings): from 3.0 min (bands at 8 k-points) to 11 min (bands at 59 k-points) on 16 vCPUs (Intel Xeon), summing to 54 min.", "BoltzTraP2, band interpolation and Boltzmann transport, 3 runs (18 atoms, 18 bands): from 28 s (133 irreducible k-points) to 33 s (257 irreducible k-points) on 4 vCPUs (Intel Xeon), summing to 91 s.", "BoltzTraP2, band interpolation and search for valleys (18 atoms, 18 bands, 87 irreducible k-points): 2 s on 4 vCPUs (Intel Xeon).", "Together these used 17 vCPU-hours."]}}